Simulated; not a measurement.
{"formula": "RbCuIrCl6", "space_group": "C2", "property": "band gap", "method": {"name": "HSE06, without phonons or spin–orbit coupling, but for the values that name the coupling", "program": "dft", "known_error": "In our tests on 44 magnetic insulators of 3d metals, HSE06 missed the measured gap, mostly an edge of absorption, by 0.7 eV on average, and was usually too wide."}, "notes": ["The least direct gap is taken within one spin.", "That is with the moments along c, and is only an estimate, since a magnet's band edges may be other states in the two methods.", "Coordinates of k are in the reciprocal axes of the conventional cell.", "The remaining notes are on the crystal's structure and ground state.", "r²SCAN binds monovalent Cu in halides too weakly against divalent Cu and the metal, by 0.3 to 0.5 eV for each Cu atom in our tests against measurement. So it makes the real CuCl, CuBr and CuI unstable, and halides with less Cu too stable.", "r²SCAN+rVV10 can choose the wrong magnetic order, or give one to a crystal that really has none."], "caution": "The crystal's structure or ground state is in some doubt; see the notes after the results.", "structure": {"cell": {"a": 6.328, "b": 10.436, "c": 7.327, "beta": 91.91}, "sites": [["Rb", "2a", 0, 0, 0], ["Cu", "2b", 0, 0.6864, 0.5], ["Ir", "2b", 0, 0.3526, 0.5], ["Cl", "4c", 0.1346, 0.5209, 0.6851], ["Cl", "4c", 0.1572, 0.2024, 0.6989], ["Cl", "4c", 0.1901, 0.8431, 0.6629]], "relaxed_in": "r²SCAN+rVV10", "starting_structure": "a calculated one from the Alexandria database"}, "values": {"band_gap_eV": 1.76, "gap_type": "indirect", "valence_top_at": "zone-boundary point k = (0.5, 0.5, 0)", "conduction_bottom_at": "zone-boundary point k = (0, 1, 0.5)", "least_direct_gap_eV": 1.8, "least_direct_gap_at": "zone-boundary point k = (0.5, 0.5, 0)", "band_gap_with_spin_orbit_eV": 1.68, "sizes_of_the_largest_moments_within_atomic_spheres_μB": {"Cu": 0.68}}, "ground_state": {"method": "r²SCAN+rVV10", "program": "dft", "energy_above_hull_meV_per_atom": 46, "band_gap_eV": 0.4, "band_gap_with_spin_orbit_eV": 0.32, "magnetic_order": "ferromagnetic", "kind_of_order_is_decided_in_this_method": false}, "notes_on_the_results": {"notes": ["Both edges belong to the minority spin.", "The gap with spin–orbit coupling is HSE06's, less the 0.08 eV that the coupling takes from the gap in r²SCAN+rVV10 on this structure.", "The coupling changes the ground state's gap by at most a third, and on average narrows its direct gaps by under a third of the least one, so the bands are taken not to be inverted by it.", "The remaining notes are on the crystal's structure and ground state.", "The crystal's relaxation began in space group P312 with 9 atoms in the primitive cell, and didn't keep that symmetry.", "The magnetic order is undecided, since the lowest states are too close to rank with confidence."]}, "run_times": {"this_property": ["HSE06 single point with band energies (9 atoms, 32 k-points, bands at 4 k-points, spin-polarised): 34 s on 16 vCPUs (Intel Xeon)."]}}